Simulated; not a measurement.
{"step": "Ti(C2H5)I3* → Ti(C2H4)I3* + H*", "face": "Al₃Ti(110)", "about": "Part of a network of reactions for the thermal atomic layer deposition of Al3Ti on itself. The slab was cut from the crystal at rev-vdW-DF2's lattice (a = 3.833, c = 8.610 Å), and is 8.1 Å thick, with its lowest 57% of atoms held and Al outermost. In rev-vdW-DF2 it had the lowest surface energy of 23 endings of 9 low-index faces that aren't polar, each in its smallest cell, at chemical potentials midway between those of the film's equilibria with its two neighbouring solids. In rev-vdW-DF2's tests of this slab with Cl, CO and an adatom, a finer k-mesh than the energies' moved an energy of adsorption by up to 0.03 eV (1.9%), a wider cell (where the site was the same) by 0.007 eV (0.5%), and more held layers by 0.07 eV (4.5%), where the percentages are of those energies' mean size.", "method": "Plane-wave PAW DFT in our DFT code. rev-vdW-DF2 made the structures and vibrations, from starts that learned potentials proposed, and r²SCAN+rVV10, optB88-vdW and RPBE are single points on those structures. optB88-vdW is close kin to rev-vdW-DF2, so their agreement shows little, and RPBE has no dispersion, so it binds large fragments too weakly. A star marks what is adsorbed. Each fragment is alone in its cell on a clean face, where a film that grows is crowded and rough. Energies are electronic, with no zero-point energy unless they say so. The slab is Al66Ti18, with its lowest 48 atoms held, in a cell of 1.40 nm² by 27.5 Å, with a dipole correction. Its k-mesh is 2×2 shifted for structures and 3×3 shifted for energies, which are extrapolated from a Gaussian smearing of 0.2 eV. Each energy had a search for lower electronic states. rev-vdW-DF2's also tested for a magnet, and the other methods have spin only where it found one. Wavenumbers are with the slab held still, so by the reduced mass the stretch of a bond to one of its atoms is too low, by up to about half where that atom is much the lighter. Reactants and products are each at their lowest found, and apart, from runs that aren't among those timed here. Atoms count as bonded within 1.22 times the sum of their covalent radii plus 0.1 Å, and hollows of different stacking aren't told apart.", "search": "The learned potential PET-MAD began 18 scans and 40 guesses with the bonds half made, and refined the lowest, which it also tried at 24 other places. Another learned potential climbed from 32 copies of the lowest tops. DFT tried 3 of the lowest paths, and a lower one may exist. Moves between sites and conformers are taken to be faster than the step. One calculator jumped between all these structures, which is the likely cause of any warning on its trajectory's energy.", "known_errors": ["Against 15 barriers of small molecules on Ru, Rh, Ir and NiAl, derived from measurements (three are those of functionals that match molecular beams, one of them RPBE), the mean absolute error was 0.41 eV (46% of the mean size) in rev-vdW-DF2, 0.50 (55%) in r²SCAN+rVV10, 0.35 (39%) in optB88-vdW and 0.16 (18%) in RPBE. On average rev-vdW-DF2 put the 7 from the gas 0.56 eV (77%) too low, the 5 splittings on the surface 0.29 eV (31%) too low and the 3 recombinations 0.28 eV (22%) too high. In rev-vdW-DF2, 29 differences between them of over 0.2 eV (0.87 on average) were 58% off, and 86% had the right sign. So rev-vdW-DF2 missed our pass mark (0.2 eV and 25%, with differences under 50% off and 85% right in sign). RPBE met it. Trends between faces are barely tested. No measured case had a halogen, a precursor or a large ligand, or was on Mo or a silicide.", "In all 26 whole reactions that were checked against tabulated enthalpies (of metal halides, carbonyls and RuO₄), all four methods put the way from the gaseous precursor to the film too far uphill, by a mean 1.6 to 1.9 eV a molecule (47% to 57% of the mean size). Their spread doesn't show this error, and how it's shared among the steps is unknown.", "A random 162 steps were searched again on PET-MAD alone, about three times as hard and from another seed. In rev-vdW-DF2 its top was over 0.1 eV lower (about 14% of a typical barrier) in 24, and that much higher in 11. Only 10 of the lower ones were converged saddles that lead to the products, and those were at most 0.5 eV lower.", "As a test of the program alone, VASP made r²SCAN+rVV10 single points on the same structures for 1099 steps of smaller fragments without spin. Its barriers differed from our DFT code's by a mean 0.004 eV (0.6% of their mean size), and by at most 0.03."], "outcome": "The top is a saddle that was converged on DFT's forces, with a negative curvature along its mode. DFT relaxations from its two sides gave the structures before and after it. Those could stop at 0.05 eV/Å, so either may be a shelf and no true minimum.", "top_above_the_reactants_eV": {"rev-vdW-DF2": 0.9, "r²SCAN+rVV10": 0.88, "optB88-vdW": 0.9, "RPBE": 0.81, "range": "0.09 eV, 10% of their mean size (0.02 eV without RPBE)"}, "reaction_energy_eV": {"rev-vdW-DF2": 0.36, "r²SCAN+rVV10": 0.41, "optB88-vdW": 0.36, "RPBE": 0.52, "range": "0.16 eV, 39% of their mean size (0.05 eV without RPBE)", "signs": "agree"}, "rates": {"about": "By transition-state theory, at kT/h over the highest in free energy of the top and the two sides, with no tunnelling, diffusion or count of equivalent paths. Where two fragments meet, a constant is per site, and is to be multiplied by both coverages. The adsorbate's atoms vibrate harmonically on a rigid slab, with imaginary modes and those under 50 cm⁻¹ raised to that, which understates the entropy of what is loosely bound.", "°C": [200, 300, 400], "forward": {"rev-vdW-DF2_zero_point_change_to_the_top_eV": -0.13, "rev-vdW-DF2_prefactor_over_the_top_at_300_°C_per_s": "1.0e+13", "log10_rate_constant_per_s": {"rev-vdW-DF2": [4.7, 6.2, 7.3], "r²SCAN+rVV10": [4.9, 6.4, 7.4], "optB88-vdW": [4.7, 6.2, 7.3], "RPBE": [5.6, 7.0, 7.9], "range": [0.9, 0.8, 0.6], "range_without_RPBE": [0.2, 0.2, 0.1]}}, "backward": {"rev-vdW-DF2_zero_point_change_to_the_top_eV": 0.03, "rev-vdW-DF2_prefactor_over_the_top_at_300_°C_per_s": "4.9e+13", "log10_rate_constant_per_s": {"rev-vdW-DF2": [7.5, 8.7, 9.5], "r²SCAN+rVV10": [8.2, 9.2, 10.0], "optB88-vdW": [7.6, 8.8, 9.5], "RPBE": [10.1, 10.8, 11.3], "range": [2.6, 2.1, 1.8], "range_without_RPBE": [0.7, 0.5, 0.5]}}}, "in_rev-vdW-DF2": {"apart": {"Ti(C2H5)I3*": "Ti to 4 Al and 1 Ti; C to 1 Al; I to 1 Al (×3)", "Ti(C2H4)I3*": "Ti to 4 Al and 1 Ti; C to 1 Al (×2); I to 1 Al (×3)", "H*": "H to 2 Al and 1 Ti"}, "along_the_path": {"before": {"eV_against_the_top_on_the_structures_mesh": -0.16, "parting_C5–H8_Å": 1.2, "bonded": "Ti to 4 Al and 1 Ti; I to 2 Al (×2); I to 1 Al"}, "top": {"eV_against_the_top_on_the_structures_mesh": 0.0, "parting_C5–H8_Å": 1.63, "bonded": "Ti to 4 Al and 1 Ti; H to 1 Al; I to 2 Al (×2); I to 1 Al"}, "after": {"eV_against_the_top_on_the_structures_mesh": -0.41, "parting_C5–H8_Å": 4.03, "bonded": "Ti to 4 Al and 1 Ti; H to 1 Al; I to 1 Al (×3)"}}, "at_the_top": {"bonds_to_the_slab_Å": {"Ti1–Al(s)": [2.88, 3.04, 3.11, 3.14], "Ti1–Ti(s)": [2.97], "H8–Al(s)": [1.85], "I9–Al(s)": [2.76, 3.09], "I10–Al(s)": [2.84, 2.98], "I11–Al(s)": [2.72]}, "own_bonds_Å": {"Ti1–C2": 2.4, "Ti1–C5": 2.56, "C2–C5": 1.39, "Ti1–H8": 1.84, "Ti1–I9": 3.08, "Ti1–I10": 3.04, "Ti1–I11": 2.89}, "bader_charge_e": -1.37, "bader_charges_e": {"Ti1": 1.21, "C2": -0.21, "C5": -0.09, "I9": -0.65, "I10": -0.64, "I11": -0.64}, "work_function_eV": {"clean": 4.3, "with_it": 4.26}, "d_band_centre_of_the_bonded_atoms_when_clean_eV": 1.23, "moment_of_the_cell_μB": 0.52, "largest_move_of_a_slab_atom_Å": 0.13, "wavenumbers_cm-1": "383i 20 22 34 54 59 63 87 95 98 129 131 140 156 211 248 361 401 469 696 796 852 1000 1131 1204 1264 1400 1408 1493 3022 3065 3102 3152", "structure_Å": "Ti1 0.00 0.00 1.72; C2 -0.33 -0.48 4.05; H3 -0.88 0.37 4.44; H4 0.67 -0.63 4.43; C5 -1.03 -1.55 3.48; H6 -2.12 -1.54 3.46; H7 -0.56 -2.54 3.44; H8 -1.07 -1.49 1.84; I9 2.48 -1.65 2.51; I10 -2.46 1.61 2.47; I11 1.49 2.21 2.84; Ti(s) 0.10 0.14 -1.24; Al(s) 1.49 2.27 0.13; Al(s) -1.28 -1.97 0.07; Al(s) -1.24 2.27 -0.01; Al(s) 1.44 -2.03 -0.02; Al(s) 4.20 -2.01 -0.03; Al(s) -3.99 2.26 -0.01"}}, "notes": ["Past the top further bonds part, to give TiHI3* + C2H4*, so the path doesn't end at the equation's products, and any backward rate follows only from detailed balance."], "doubts": ["Some of these results are doubtful; see the notes after them."], "notes_on_the_results": {"doubts": ["Ti(C2H5)I3* has a moment in r²SCAN+rVV10 that differs from rev-vdW-DF2's by over 2 μB, so that energy may include the slab's own magnetism.", "Ti(C2H4)I3* has a moment in r²SCAN+rVV10 that differs from rev-vdW-DF2's by over 2 μB, so that energy may include the slab's own magnetism.", "The top has a moment in r²SCAN+rVV10 that differs from rev-vdW-DF2's by over 2 μB, so that energy may include the slab's own magnetism."]}, "run_times": ["a search for a fragment's poses with the learned potential PET-MAD (95 atoms): 631 s on 16 vCPUs (AMD EPYC).", "a search for a step's saddles with the learned potential PET-MAD (95 atoms): 830 s on 16 vCPUs (AMD EPYC).", "rev-vdW-DF2 search for a saddle and its ends in our DFT code, with the learned potential PET-MAD choosing the steps, 2 runs (95 atoms): 578 to 955 s each on 16 vCPUs (AMD EPYC).", "rev-vdW-DF2 relaxation of a slab in our DFT code (84 atoms): 22 s on 16 vCPUs (AMD EPYC).", "rev-vdW-DF2 single point on a slab in our DFT code, with a search for lower electronic states, 3 runs (84 to 95 atoms): 15 to 256 s each on 16 vCPUs (AMD EPYC).", "r²SCAN+rVV10 single point on a slab in our DFT code, with a search for lower electronic states, 2 runs (84 to 95 atoms): 85 to 1,013 s each on 16 vCPUs (AMD EPYC).", "optB88-vdW single point on a slab in our DFT code, with a search for lower electronic states, 2 runs (84 to 95 atoms): 29 to 263 s each on 16 vCPUs (AMD EPYC).", "RPBE single point on a slab in our DFT code, with a search for lower electronic states, 2 runs (84 to 95 atoms): 21 to 331 s each on 16 vCPUs (AMD EPYC).", "searches for saddles and their ends with a learned potential, and not DFT (95 atoms): 31 s on one shared H100.", "rev-vdW-DF2 force constants of an adsorbate by finite differences in our DFT code, 2 runs (95 atoms): 469 to 966 s each on 16 vCPUs (AMD EPYC)."]}